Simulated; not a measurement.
{"formula": "LiScO2", "space_group": "I4_1/amd", "property": "electronic permittivity and Born charges", "method": {"name": "HSE06 perturbation theory, with the ions held, on the structure from r²SCAN", "program": "dft", "known_error": "In our tests of HSE06 on 19 crystals without moments, the electronic permittivity was typically 2% from the measured one, and at worst 35% too low."}, "notes": ["The indices and the reflectance, at normal incidence, hold well below the gap and above the vibrations, and the polarisability is by Clausius and Mossotti's relation. A single permittivity is a mean over directions, and the single index and the reflectance follow from the mean electronic permittivity. The principal indices are listed lowest first, and the birefringence is their spread.", "Tensors have x along a and y in the plane of a and b, and a Born tensor is that of the atom at its site's listed position, with a row for each direction of the field.", "The structure's stability wasn't tested in HSE06.", "The remaining notes are on the crystal's structure and ground state.", "The gap in r²SCAN is typically 20 to 30% too narrow, by our tests."], "caution": "The crystal's structure or ground state is in some doubt; see the notes after the results.", "values": {"electronic_permittivity": 3.7, "refractive_index": 1.92, "principal_refractive_indices": [1.92, 1.925, 1.925], "birefringence": 0.005, "reflectance_below_the_gap": 0.1, "electronic_polarisability_Å3_per_formula_unit": 4.58, "electronic_permittivity_tensor": [[3.71, 0, 0], [0, 3.71, 0], [0, 0, 3.69]], "born_charges_e": [{"site": "Li", "mean": 1.07, "tensor": [[1.05, 0, 0], [0, 1.05, 0], [0, 0, 1.09]]}, {"site": "Sc", "mean": 3.75, "tensor": [[3.85, 0, 0], [0, 3.85, 0], [0, 0, 3.54]]}, {"site": "O", "mean": -2.41, "tensor": [[-3.31, 0, 0], [0, -1.6, 0], [0, 0, -2.32]]}]}, "structure": {"origin_choice": 2, "cell": {"a": 4.18, "c": 9.277}, "sites": [["Li", "4a", 0, 0.75, 0.125], ["Sc", "4b", 0, 0.25, 0.375], ["O", "8e", 0, 0.25, 0.1461]], "relaxed_in": "r²SCAN", "starting_structure": "a calculated one from the Materials Project"}, "ground_state": {"method": "r²SCAN", "program": "dft", "energy_above_hull_meV_per_atom": 0, "magnetic_order": "none"}, "notes_on_the_results": {"notes": ["The remaining notes are on the crystal's structure and ground state.", "Learned potentials relaxed some other structures of this formula and put them higher, and DFT didn't calculate them, so one may still be lower."]}, "run_times": {"this_property": ["HSE06 single point (8 atoms, 32 k-points): 4 s on 16 vCPUs (Intel Xeon 6975P-C).", "HSE06 DFPT permittivity and Born charges with their ground state (8 atoms, 32 k-points, 128-point k-mesh for the field's response in a reduced basis, 768-point k-mesh for the sum of the electric susceptibility, 3×3×3 k-mesh for the exact exchange in that response): 6.8 min on 16 vCPUs (AMD EPYC 9R45).", "Together these used 1.8 vCPU-hours."]}}